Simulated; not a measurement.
{"formula": "CuGa2AsS2", "space_group": "I-4m2", "property": "point defect", "of": {"defect": "Mg on Cu's site"}, "method": {"name": "r²SCAN supercell at one k-point, searched from several starting structures in PBEsol, corrected for its size, and set against HSE06's band edges", "program": "VASP 6.6.1, with our DFT code for the band edges and the permittivity, and pydefect 0.10.1 for the correction"}, "notes": ["Only the nearest neighbours are listed, so longer bonds may be left out.", "The remaining notes are on the crystal's structure and ground state.", "r²SCAN puts Cu's and Ag's filled d levels too high, so such a compound's gap is typically 0.6 to 1.1 eV too narrow, and can close."], "caution": "Some of these results are doubtful; see the notes after them.", "structure": {"cell": {"a": 3.841, "c": 16.24}, "sites": [["Cu", "2a", 0, 0, 0], ["Ga", "4e", 0, 0, 0.3393], ["As", "2c", 0, 0.5, 0.25], ["S", "4f", 0, 0.5, 0.5782]], "relaxed_in": "r²SCAN", "starting_structure": "a calculated one, made by putting other elements into a structure from the Materials Project or the Crystallography Open Database and relaxing it with the learned potential PET-OMat"}, "values": {"host_band_gap_eV": 1.16, "stable_charges": [1, 0], "transition_levels": [{"charges": "+1/0", "above_valence_band_eV": 1.15, "below_conduction_band_eV": 0.02, "kind": "shallow donor"}], "formation_energy_with_fermi_level_at_valence_band_top_eV": {"+1": -0.4, "0": 0.75}, "formation_energy_with_fermi_level_in_mid_gap_eV": 0.18, "growth_for_these_energies": {"favours_the_defect": "most", "chemical_potentials_from_elements_at_0_K_eV": {"Mg": -2.1, "Cu": -0.04}, "in_equilibrium_with": ["the phases into which the crystal would decompose, in its place", "solid CuGaS₂ from the Materials Project", "solid GaS from the Materials Project", "solid MgS from the Materials Project"]}}, "ground_state": {"method": "r²SCAN", "program": "our DFT code", "energy_above_hull_meV_per_atom": 39, "magnetic_order": "none"}, "notes_on_the_results": {"notes": ["Charges from +1 to −1 were calculated, in a supercell of 54 atoms whose images lie 11.5 Å apart. There, at one mean-value k-point, away from Γ, VASP relaxed eleven defect structures with PBEsol, and then, with r²SCAN, the best at each charge that the defect held. A relaxation stops, often at its first step in the second functional, once it is predicted to gain under 4 meV more in the first or 8 meV in the second, and that gain is counted. One that runs out of steps may have up to 50 meV left. The size correction (after Kumagai and Oba) uses a static permittivity of 9.9 to 11.4 by axis, from our DFT code's perturbation theory with r²SCAN. That functional gives this crystal a direct gap of only 0.40 eV, so the permittivity is a rough one, from a coarse k-mesh that avoids the points of high symmetry.", "Aligned by the mean electrostatic potential, HSE06's valence-band top lies 0.57 eV below r²SCAN's, and its conduction-band bottom 0.19 eV above r²SCAN's, whose gap is 0.40 eV with the supercell's settings. Unless it is said below, a deep level stays put while those edges move, so its depth changes by that edge's shift.", "The level (+1/0) is shallow: no deeper state of its electron was found by a search that began in PBEsol, and a hydrogen-like model with a calculated band mass of 0.14 free-electron masses binds it by roughly 0.016 eV.", "At a charge of +1, it has 4 S at 2.41 Å, where Cu had 4 S at 2.30 Å.", "These energies put the crystal 39 meV per atom above its competing phases of other formulas, so it is taken as level with them, which narrows the chemical potentials' range or fixes them.", "At a charge of −1 the extra electrons spread widely from each of the search's usual starting structures that settled in PBEsol, whose conduction band lies too low. So four distorted starting structures were relaxed again at a k-point where that band lies 0.59 eV higher. The lowest structure that kept those electrons localised was relaxed in r²SCAN at the usual k-point, and kept them there too.", "With the Fermi level at the valence-band top, the formation energy is 3.35 eV at a charge of −1. By these runs that charge is never stable, and in a larger cell the defect may not keep it.", "With the Fermi level less than 0.40 eV above the valence-band top its energy is below zero, so it would form until it had pushed the Fermi level back."], "on_the_method": {"known_error": "Twenty donors' levels were 0.15 eV from measured ones on average, but the seven deeper than 0.1 eV were 0.4 off and the worst 1.4; formation energies were 0.5 eV off for Schottky and Frenkel pairs, nearly all in halides, and a like calculation of neutral oxygen vacancies was 0.8 eV off."}}, "run_times": {"this_property": ["Our DFT code, r²SCAN single point (6 atoms, 72 k-points): 6 s on 4 vCPUs (AMD EPYC).", "Our DFT code, HSE06 single point (6 atoms, 147 k-points): 26 s on 16 vCPUs (AMD EPYC).", "Our DFT code, r²SCAN single point with band energies (6 atoms, 144 k-points, bands at 4 k-points): 7 s on 4 vCPUs (AMD EPYC).", "Our DFT code, r²SCAN DFPT permittivity and Born charges with their ground state (6 atoms, 64 k-points): 2.8 min on 4 vCPUs (AMD EPYC).", "Our DFT code, r²SCAN DFPT Γ-point phonons with their ground state (6 atoms, 64 k-points): 12 min on 4 vCPUs (AMD EPYC).", "pydefect, finite-size charge corrections, 11 runs: 2 to 3 s each on 4 vCPUs (AMD EPYC), summing to 23 s.", "Its runs, timed or not, include those on the perfect crystal, and any on an element, but not those behind its hull of competing phases."]}}